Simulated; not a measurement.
{"formula": "Zr15VO32", "space_group": "P1", "property": "effective masses", "method": {"name": "r²SCAN+U without spin–orbit coupling or phonons, as the bare bands' conductivity masses, averaged over each edge's carriers at 300 K", "program": "The DFT code and BoltzTraP2 26.3.1"}, "notes": ["A carrier's mass is the harmonic mean over directions.", "The distance to the next band is the least at one k-point, among the states within 0.1 eV of the edge.", "A density-of-states mass is that of one band with both spins which would hold as many carriers.", "The moments are held in their order, which a real crystal may have lost at 300 K. Another order, even of nearly the same energy, can halve or double a heavy mass.", "Values are capped at 50 mₑ. A heavier mass is only rough, and the interpolation's noise can make it far too light.", "The calculated cell is nearly 4 copies of a smaller one. That folds the bands, so the next band can be the same one, brought from another wavevector.", "These masses can depend strongly on the U, and with the same U two codes differed by a quarter in one of our tests. Real carriers in such a crystal may hop as small polarons, which are left out.", "The remaining notes are on the crystal's structure and ground state.", "r²SCAN+U can choose the wrong magnetic order, or give one to a crystal that really has none.", "A U can give moments to a compound with one d electron that really has none, as it does the metal SrVO₃, and VO₂, whose ions really pair."], "caution": "Some of these results are doubtful; see the notes after them.", "structure": {"cell": {"a": 5.176, "b": 10.287, "c": 10.709, "alpha": 98.96, "beta": 90.37, "gamma": 90.63}, "sites": [["Zr", "1a", 0, 0, 0], ["Zr", "1a", 0.0085, 0.0003, 0.5019], ["Zr", "1a", -0.002, 0.5074, 0.0067], ["Zr", "1a", 0.4194, 0.997, 0.7527], ["Zr", "1a", 0.4226, 0.5014, 0.254], ["Zr", "1a", 0.4222, 0.0012, 0.2502], ["Zr", "1a", 0.4922, 0.7256, 0.0388], ["Zr", "1a", 0.5141, 0.223, 0.5391], ["Zr", "1a", 0.5067, 0.7232, 0.5465], ["Zr", "1a", 0.5066, 0.2296, 0.0397], ["Zr", "1a", 0.914, 0.7165, 0.7937], ["Zr", "1a", 0.9181, 0.7271, 0.2932], ["Zr", "1a", 0.9265, 0.225, 0.7896], ["Zr", "1a", 0.9265, 0.2259, 0.2897], ["Zr", "1a", 1.0089, 0.5026, 0.5065], ["V", "1a", 0.4219, 0.4804, 0.7384], ["O", "1a", 0.1376, 0.8944, 0.8248], ["O", "1a", 0.1421, 0.8961, 0.3256], ["O", "1a", 0.1501, 0.3947, 0.3271], ["O", "1a", 0.1781, 0.4075, 0.8179], ["O", "1a", 0.2149, 0.14, 0.6591], ["O", "1a", 0.2068, 0.6373, 0.1666], ["O", "1a", 0.2091, 0.1404, 0.1577], ["O", "1a", 0.22, 0.6283, 0.6684], ["O", "1a", 0.1743, 0.6532, 0.9271], ["O", "1a", 0.2181, 0.1406, 0.9074], ["O", "1a", 0.2177, 0.6392, 0.4149], ["O", "1a", 0.2247, 0.1386, 0.4082], ["O", "1a", 0.2849, 0.3978, 0.0721], ["O", "1a", 0.284, 0.8942, 0.5755], ["O", "1a", 0.2768, 0.897, 0.0758], ["O", "1a", 0.304, 0.3962, 0.5751], ["O", "1a", 0.6594, 0.3396, 0.7161], ["O", "1a", 0.6399, 0.8323, 0.2186], ["O", "1a", 0.6502, 0.3342, 0.2162], ["O", "1a", 0.6449, 0.8319, 0.7193], ["O", "1a", 0.6702, 0.5839, 0.879], ["O", "1a", 0.7074, 0.0919, 0.882], ["O", "1a", 0.7087, 0.5877, 0.3862], ["O", "1a", 0.712, 0.0883, 0.3835], ["O", "1a", 0.7261, 0.092, 0.6354], ["O", "1a", 0.7248, 0.5863, 0.6343], ["O", "1a", 0.7179, 0.0906, 0.1324], ["O", "1a", 0.7175, 0.5912, 0.1341], ["O", "1a", 0.7821, 0.8321, 0.4701], ["O", "1a", 0.7671, 0.8337, 0.9665], ["O", "1a", 0.7946, 0.3299, 0.4688], ["O", "1a", 0.7941, 0.3325, 0.9624]], "relaxed_in": "r²SCAN+U (U = 1 eV on V)", "starting_structure": "a calculated one from the Materials Project"}, "values": {"electron_mass_mₑ": 38, "electron_masses_by_direction_mₑ": {"along a": 13, "at 7° from b": "over 50", "at 7° from the normal to the ab plane": "over 50"}, "electron_density_of_states_mass_mₑ": 9.7, "effective_density_of_conduction_states_at_300_K_per_cm3": 7.6e+20, "distance_to_the_next_conduction_band_of_its_spin_eV": 0.08, "distance_to_the_conduction_bottom_of_the_other_spin_eV": 0.72, "hole_mass_mₑ": "over 50", "hole_masses_by_direction_mₑ": {"normal to the bc plane": "over 50", "along b": "over 50", "normal to the ab plane": "over 50"}, "hole_density_of_states_mass_mₑ": 10, "effective_density_of_valence_states_at_300_K_per_cm3": 8.3e+20, "distance_to_the_next_valence_band_of_its_spin_eV": 0.87, "distance_to_the_valence_top_of_the_other_spin_eV": 0.91}, "ground_state": {"method": "r²SCAN+U", "program": "dft", "energy_above_hull_meV_per_atom": 16, "magnetic_order": "ferromagnetic", "kind_of_order_is_decided_in_this_method": false}, "notes_on_the_results": {"notes": ["Electrons: 13.1 mₑ along a, 570 at 7° from b and 1300 at 7° from the normal to the ab plane, with a harmonic mean of 38.0. Their density-of-states mass, that of one band with both spins which would hold as many carriers as all their valleys do, is 9.74 mₑ. At the edge's own wavevector, the next band of its spin lies 0.22 eV higher. Among the states within 0.1 eV of the edge, that vertical distance falls to about 0.08 eV. The other spin's edge lies about 0.72 eV higher.", "Holes: 56 mₑ normal to the bc plane, 320 along b and 680 normal to the ab plane, with a harmonic mean of 130. Their density-of-states mass, that of one band with both spins which would hold as many carriers as all their valleys do, is 10.3 mₑ. At the edge's own wavevector, the next band of its spin lies 1.26 eV lower. Among the states within 0.1 eV of the edge, that vertical distance falls to about 0.87 eV. The other spin's edge lies about 0.91 eV lower.", "The gap of these bands, 1.68 eV, is well under HSE06's, 3.33, but HSE06 can overstate the gaps of such compounds, so either may be the nearer.", "The remaining notes are on the crystal's structure and ground state.", "The magnetic order is undecided, since the lowest states are too close to rank with confidence."], "on_the_method": {"known_error": "We have no test on magnets or on bands as narrow as its electrons' and holes', whose masses depend strongly on the functional and the U, and whose real carriers often hop as small polarons."}}, "run_times": {"this_property": ["r²SCAN+U single point with band energies, 4 runs (48 atoms, 80 k-points, spin-polarised): from 2.5 min (bands at 46 k-points) to 8.1 min (bands at 320 k-points) on 16 vCPUs (AMD EPYC), summing to 22 min.", "BoltzTraP2, band interpolation and Boltzmann transport (48 atoms, 3 bands, 72 irreducible k-points): 2 s on 4 vCPUs (Intel Xeon).", "Together these used 5.8 vCPU-hours."]}}